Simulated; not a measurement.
{"series": "Core levels after adsorption of AlMe2Cl on TiN(111)", "what_changes": "how the surface is ended", "about": "These values are gathered from the members' own records, and the series may have further members that aren't given here. A pair of members is compared in the methods that have both. The methods disagree on it if two put it in opposite orders, each by more than any stated margin, and it's otherwise too close to tell if one is within that margin. Signs are counted likewise. A percentage is null where the mean size is within the margin. Agreement between methods doesn't show that they're right.", "quantities": [{"quantity": "Al 2p3/2 binding energy from the Fermi level, in eV", "methods_and_checks": ["Plane-wave PAW DFT in VASP 6.6.1, as the difference of total energies with and without a core hole, corrected on a surface for the hole's periodic images. Each functional takes the same structure, which r²SCAN+rVV10 in our DFT code relaxed, mostly from a learned potential's proposal. Each element's binding energies are tied to one measured line, so the functionals' agreement on their size shows little, and it's their changes between members that test them. The runs have a frozen core, and on our test molecules r²SCAN's 2p shifts of Al, Si, P and S were on average 6 to 7% larger than all-electron PySCF's, by up to 0.6 eV, and some metals' were off by as large a share or more. A small shift whose initial- and final-state parts nearly cancel can be off by a larger one. A member with unlike atoms of an element gives the sort that its note names. Unless the quantity names an element, that atom can be of another element from one member to the next, as the one that binds comes first. Outside metals each face has its own zero, its vacuum level, so a change of binding energy between faces includes that of their potentials, and spectra wouldn't show it as it stands. Members can differ in their site and coverage, and their own records have the known errors."], "members": [{"member": "TiN(111), with a full layer of NH in the places of the next N", "note": "2p3/2 of Al in AlMe2Cl, bonded to 2 C and Cl, and to N of the surface; its sort is unchecked against measurements", "r²SCAN": 73.06, "RPBE": 72.99, "PBEsol": 72.9}, {"member": "TiN(111), with a full layer of O in the places of the next N, and H on one O in three", "note": "2p3/2 of Al in AlMe2Cl, bonded to 2 C and Cl, and to O of the surface; its sort is unchecked against measurements", "r²SCAN": 73.6, "RPBE": 73.55, "PBEsol": 73.43}], "agreement": {"margin": 0.1, "all methods": {"on_each_member's_sign": {"agree": 2, "disagree": 0}, "on_each_pair's_order": {"agree": 1, "disagree": 0}}, "RPBE against r²SCAN": {"on_each_member's_sign": {"agree": 2, "disagree": 0}, "on_each_pair's_order": {"agree": 1, "disagree": 0}, "mean_difference": -0.06, "mean_absolute_difference_as_percent_of_the_mean_size": 0.1, "mean_absolute_difference_in_changes_between_members_as_percent_of_their_mean_size": 3.7}, "PBEsol against r²SCAN": {"on_each_member's_sign": {"agree": 2, "disagree": 0}, "on_each_pair's_order": {"agree": 1, "disagree": 0}, "mean_difference": -0.165, "mean_absolute_difference_as_percent_of_the_mean_size": 0.2, "mean_absolute_difference_in_changes_between_members_as_percent_of_their_mean_size": 1.9}}}, {"quantity": "shift from free AlMe2Cl's Al bonded to 2 C and Cl, in eV", "methods_and_checks": ["Plane-wave PAW DFT in VASP 6.6.1, as the difference of total energies with and without a core hole, corrected on a surface for the hole's periodic images. Each functional takes the same structure, which r²SCAN+rVV10 in our DFT code relaxed, mostly from a learned potential's proposal. Each element's binding energies are tied to one measured line, so the functionals' agreement on their size shows little, and it's their changes between members that test them. The runs have a frozen core, and on our test molecules r²SCAN's 2p shifts of Al, Si, P and S were on average 6 to 7% larger than all-electron PySCF's, by up to 0.6 eV, and some metals' were off by as large a share or more. A small shift whose initial- and final-state parts nearly cancel can be off by a larger one. A member with unlike atoms of an element gives the sort that its note names. Unless the quantity names an element, that atom can be of another element from one member to the next, as the one that binds comes first. Outside metals each face has its own zero, its vacuum level, so a change of binding energy between faces includes that of their potentials, and spectra wouldn't show it as it stands. Members can differ in their site and coverage, and their own records have the known errors."], "members": [{"member": "TiN(111), with a full layer of NH in the places of the next N", "note": "2p3/2 of Al in AlMe2Cl, bonded to 2 C and Cl, and to N of the surface; counted from free AlMe2Cl's Al bonded to 2 C and Cl; its sort is unchecked against measurements", "r²SCAN": -4.96, "RPBE": -4.96, "PBEsol": -4.93}, {"member": "TiN(111), with a full layer of O in the places of the next N, and H on one O in three", "note": "2p3/2 of Al in AlMe2Cl, bonded to 2 C and Cl, and to O of the surface; counted from free AlMe2Cl's Al bonded to 2 C and Cl; its sort is unchecked against measurements", "r²SCAN": -3.37, "RPBE": -3.44, "PBEsol": -3.38}], "agreement": {"margin": 0.1, "all methods": {"on_each_member's_sign": {"agree": 2, "disagree": 0}, "on_each_pair's_order": {"agree": 1, "disagree": 0}}, "RPBE against r²SCAN": {"on_each_member's_sign": {"agree": 2, "disagree": 0}, "on_each_pair's_order": {"agree": 1, "disagree": 0}, "mean_difference": -0.035, "mean_absolute_difference_as_percent_of_the_mean_size": 0.8, "mean_absolute_difference_in_changes_between_members_as_percent_of_their_mean_size": 4.4}, "PBEsol against r²SCAN": {"on_each_member's_sign": {"agree": 2, "disagree": 0}, "on_each_pair's_order": {"agree": 1, "disagree": 0}, "mean_difference": 0.01, "mean_absolute_difference_as_percent_of_the_mean_size": 0.5, "mean_absolute_difference_in_changes_between_members_as_percent_of_their_mean_size": 2.5}}}, {"quantity": "Cl 2p3/2 binding energy from the Fermi level, in eV", "methods_and_checks": ["Plane-wave PAW DFT in VASP 6.6.1, as the difference of total energies with and without a core hole, corrected on a surface for the hole's periodic images. Each functional takes the same structure, which r²SCAN+rVV10 in our DFT code relaxed, mostly from a learned potential's proposal. Each element's binding energies are tied to one measured line, so the functionals' agreement on their size shows little, and it's their changes between members that test them. The runs have a frozen core, and on our test molecules r²SCAN's 2p shifts of Al, Si, P and S were on average 6 to 7% larger than all-electron PySCF's, by up to 0.6 eV, and some metals' were off by as large a share or more. A small shift whose initial- and final-state parts nearly cancel can be off by a larger one. A member with unlike atoms of an element gives the sort that its note names. Unless the quantity names an element, that atom can be of another element from one member to the next, as the one that binds comes first. Outside metals each face has its own zero, its vacuum level, so a change of binding energy between faces includes that of their potentials, and spectra wouldn't show it as it stands. Members can differ in their site and coverage, and their own records have the known errors."], "members": [{"member": "TiN(111), with a full layer of NH in the places of the next N", "note": "2p3/2 of Cl in AlMe2Cl, bonded to Al; its own record has a doubt; its sort is unchecked against measurements. With a hole in every cell the work function is under 2 eV, so the species probably draws too many electrons.", "r²SCAN": 198.84, "RPBE": 198.79, "PBEsol": 198.82}, {"member": "TiN(111), with a full layer of O in the places of the next N, and H on one O in three", "note": "2p3/2 of Cl in AlMe2Cl, bonded to Al; its own record has a doubt; its sort is unchecked against measurements. With a hole in every cell the work function is under 2 eV, so the species probably draws too many electrons.", "r²SCAN": 199.11, "RPBE": 199.1, "PBEsol": 199.08}], "agreement": {"margin": 0.1, "all methods": {"on_each_member's_sign": {"agree": 2, "disagree": 0}, "on_each_pair's_order": {"agree": 1, "disagree": 0}}, "RPBE against r²SCAN": {"on_each_member's_sign": {"agree": 2, "disagree": 0}, "on_each_pair's_order": {"agree": 1, "disagree": 0}, "mean_difference": -0.03, "mean_absolute_difference_as_percent_of_the_mean_size": 0.0, "mean_absolute_difference_in_changes_between_members_as_percent_of_their_mean_size": 14.8}, "PBEsol against r²SCAN": {"on_each_member's_sign": {"agree": 2, "disagree": 0}, "on_each_pair's_order": {"agree": 1, "disagree": 0}, "mean_difference": -0.025, "mean_absolute_difference_as_percent_of_the_mean_size": 0.0, "mean_absolute_difference_in_changes_between_members_as_percent_of_their_mean_size": 3.7}}}, {"quantity": "shift from free AlMe2Cl's Cl bonded to Al, in eV", "methods_and_checks": ["Plane-wave PAW DFT in VASP 6.6.1, as the difference of total energies with and without a core hole, corrected on a surface for the hole's periodic images. Each functional takes the same structure, which r²SCAN+rVV10 in our DFT code relaxed, mostly from a learned potential's proposal. Each element's binding energies are tied to one measured line, so the functionals' agreement on their size shows little, and it's their changes between members that test them. The runs have a frozen core, and on our test molecules r²SCAN's 2p shifts of Al, Si, P and S were on average 6 to 7% larger than all-electron PySCF's, by up to 0.6 eV, and some metals' were off by as large a share or more. A small shift whose initial- and final-state parts nearly cancel can be off by a larger one. A member with unlike atoms of an element gives the sort that its note names. Unless the quantity names an element, that atom can be of another element from one member to the next, as the one that binds comes first. Outside metals each face has its own zero, its vacuum level, so a change of binding energy between faces includes that of their potentials, and spectra wouldn't show it as it stands. Members can differ in their site and coverage, and their own records have the known errors."], "members": [{"member": "TiN(111), with a full layer of NH in the places of the next N", "note": "2p3/2 of Cl in AlMe2Cl, bonded to Al; counted from free AlMe2Cl's Cl bonded to Al; its own record has a doubt; its sort is unchecked against measurements. With a hole in every cell the work function is under 2 eV, so the species probably draws too many electrons.", "r²SCAN": -4.08, "RPBE": -4.11, "PBEsol": -4.01}, {"member": "TiN(111), with a full layer of O in the places of the next N, and H on one O in three", "note": "2p3/2 of Cl in AlMe2Cl, bonded to Al; counted from free AlMe2Cl's Cl bonded to Al; its own record has a doubt; its sort is unchecked against measurements. With a hole in every cell the work function is under 2 eV, so the species probably draws too many electrons.", "r²SCAN": -2.76, "RPBE": -2.84, "PBEsol": -2.73}], "agreement": {"margin": 0.1, "all methods": {"on_each_member's_sign": {"agree": 2, "disagree": 0}, "on_each_pair's_order": {"agree": 1, "disagree": 0}}, "RPBE against r²SCAN": {"on_each_member's_sign": {"agree": 2, "disagree": 0}, "on_each_pair's_order": {"agree": 1, "disagree": 0}, "mean_difference": -0.055, "mean_absolute_difference_as_percent_of_the_mean_size": 1.6, "mean_absolute_difference_in_changes_between_members_as_percent_of_their_mean_size": 3.8}, "PBEsol against r²SCAN": {"on_each_member's_sign": {"agree": 2, "disagree": 0}, "on_each_pair's_order": {"agree": 1, "disagree": 0}, "mean_difference": 0.05, "mean_absolute_difference_as_percent_of_the_mean_size": 1.5, "mean_absolute_difference_in_changes_between_members_as_percent_of_their_mean_size": 3.0}}}, {"quantity": "C 1s binding energy from the Fermi level, in eV", "methods_and_checks": ["Plane-wave PAW DFT in VASP 6.6.1, as the difference of total energies with and without a core hole, corrected on a surface for the hole's periodic images. Each functional takes the same structure, which r²SCAN+rVV10 in our DFT code relaxed, mostly from a learned potential's proposal. Each element's binding energies are tied to one measured line, so the functionals' agreement on their size shows little, and it's their changes between members that test them. The runs have a frozen core, and on our test molecules r²SCAN's 2p shifts of Al, Si, P and S were on average 6 to 7% larger than all-electron PySCF's, by up to 0.6 eV, and some metals' were off by as large a share or more. A small shift whose initial- and final-state parts nearly cancel can be off by a larger one. A member with unlike atoms of an element gives the sort that its note names. Unless the quantity names an element, that atom can be of another element from one member to the next, as the one that binds comes first. Outside metals each face has its own zero, its vacuum level, so a change of binding energy between faces includes that of their potentials, and spectra wouldn't show it as it stands. Members can differ in their site and coverage, and their own records have the known errors."], "members": [{"member": "TiN(111), with a full layer of NH in the places of the next N", "note": "1s of C in AlMe2Cl, bonded to 3 H and Al; its own record has a doubt; its sort is unchecked against measurements. With a hole in every cell the work function is under 2 eV, so the species probably draws too many electrons.", "r²SCAN": 283.58, "RPBE": 283.58, "PBEsol": 283.62}, {"member": "TiN(111), with a full layer of O in the places of the next N, and H on one O in three", "note": "1s of C in AlMe2Cl, bonded to 3 H and Al; its own record has a doubt; its sort is unchecked against measurements. With a hole in every cell the work function is under 2 eV, so the species probably draws too many electrons.", "r²SCAN": 283.76, "RPBE": 283.83, "PBEsol": 283.81}], "agreement": {"margin": 0.1, "all methods": {"on_each_member's_sign": {"agree": 2, "disagree": 0}, "on_each_pair's_order": {"agree": 1, "disagree": 0}}, "RPBE against r²SCAN": {"on_each_member's_sign": {"agree": 2, "disagree": 0}, "on_each_pair's_order": {"agree": 1, "disagree": 0}, "mean_difference": 0.035, "mean_absolute_difference_as_percent_of_the_mean_size": 0.0, "mean_absolute_difference_in_changes_between_members_as_percent_of_their_mean_size": 38.9}, "PBEsol against r²SCAN": {"on_each_member's_sign": {"agree": 2, "disagree": 0}, "on_each_pair's_order": {"agree": 1, "disagree": 0}, "mean_difference": 0.045, "mean_absolute_difference_as_percent_of_the_mean_size": 0.0, "mean_absolute_difference_in_changes_between_members_as_percent_of_their_mean_size": 5.6}}}, {"quantity": "shift from free AlMe2Cl's C bonded to 3 H and Al, in eV", "methods_and_checks": ["Plane-wave PAW DFT in VASP 6.6.1, as the difference of total energies with and without a core hole, corrected on a surface for the hole's periodic images. Each functional takes the same structure, which r²SCAN+rVV10 in our DFT code relaxed, mostly from a learned potential's proposal. Each element's binding energies are tied to one measured line, so the functionals' agreement on their size shows little, and it's their changes between members that test them. The runs have a frozen core, and on our test molecules r²SCAN's 2p shifts of Al, Si, P and S were on average 6 to 7% larger than all-electron PySCF's, by up to 0.6 eV, and some metals' were off by as large a share or more. A small shift whose initial- and final-state parts nearly cancel can be off by a larger one. A member with unlike atoms of an element gives the sort that its note names. Unless the quantity names an element, that atom can be of another element from one member to the next, as the one that binds comes first. Outside metals each face has its own zero, its vacuum level, so a change of binding energy between faces includes that of their potentials, and spectra wouldn't show it as it stands. Members can differ in their site and coverage, and their own records have the known errors."], "members": [{"member": "TiN(111), with a full layer of NH in the places of the next N", "note": "1s of C in AlMe2Cl, bonded to 3 H and Al; counted from free AlMe2Cl's C bonded to 3 H and Al; its own record has a doubt; its sort is unchecked against measurements. With a hole in every cell the work function is under 2 eV, so the species probably draws too many electrons.", "r²SCAN": -3.89, "RPBE": -3.91, "PBEsol": -3.84}, {"member": "TiN(111), with a full layer of O in the places of the next N, and H on one O in three", "note": "1s of C in AlMe2Cl, bonded to 3 H and Al; counted from free AlMe2Cl's C bonded to 3 H and Al; its own record has a doubt; its sort is unchecked against measurements. With a hole in every cell the work function is under 2 eV, so the species probably draws too many electrons.", "r²SCAN": -2.67, "RPBE": -2.71, "PBEsol": -2.63}], "agreement": {"margin": 0.1, "all methods": {"on_each_member's_sign": {"agree": 2, "disagree": 0}, "on_each_pair's_order": {"agree": 1, "disagree": 0}}, "RPBE against r²SCAN": {"on_each_member's_sign": {"agree": 2, "disagree": 0}, "on_each_pair's_order": {"agree": 1, "disagree": 0}, "mean_difference": -0.03, "mean_absolute_difference_as_percent_of_the_mean_size": 0.9, "mean_absolute_difference_in_changes_between_members_as_percent_of_their_mean_size": 1.6}, "PBEsol against r²SCAN": {"on_each_member's_sign": {"agree": 2, "disagree": 0}, "on_each_pair's_order": {"agree": 1, "disagree": 0}, "mean_difference": 0.045, "mean_absolute_difference_as_percent_of_the_mean_size": 1.4, "mean_absolute_difference_in_changes_between_members_as_percent_of_their_mean_size": 0.8}}}]}